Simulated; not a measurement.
{"formula": "YIr2Al4", "space_group": "Pnma", "property": "Mössbauer parameters", "of": {"nucleus": "193Ir"}, "method": {"name": "r²SCAN", "program": "dft", "known_error": "These runs use's own PAW data, which differ from the ground state's."}, "notes": ["Spin–orbit coupling is left out, which can move the gradients at and beside Ir. In our tests it moved some heavy elements' by next to nothing, and Bi's in Bi₂Se₃ by over half.", "Where the asymmetry is near 1, the signs and Vzz's axis say little."], "structure": {"cell": {"a": 17.116, "b": 4.254, "c": 6.573}, "sites": [["Y", "4c", 0.1407, 0.25, 0.0251], ["Ir", "4c", 0.2141, 0.25, 0.5421], ["Ir", "4c", 0.4627, 0.25, 0.7443], ["Al", "4c", 0.0691, 0.25, 0.4927], ["Al", "4c", 0.3022, 0.25, 0.24], ["Al", "4c", 0.3146, 0.25, 0.8367], ["Al", "4c", 0.4679, 0.25, 0.3529]], "relaxed_in": "r²SCAN", "starting_structure": "a calculated one from the Alexandria database"}, "values": {"sites": {"Ir1": {"isomer_shift_mm_per_s": 1.21, "quadrupole_splitting_mm_per_s": -1.66, "Vzz_1e21_V_per_m2": -9.76, "asymmetry": 0.82, "Vzz_axis": "along b"}, "Ir2": {"isomer_shift_mm_per_s": 1.2, "quadrupole_splitting_mm_per_s": 2.66, "Vzz_1e21_V_per_m2": 16.6, "asymmetry": 0.5, "Vzz_axis": "towards a neighbouring Al"}}, "mean_isomer_shift_mm_per_s": 1.2}, "ground_state": {"method": "r²SCAN", "program": "dft", "energy_above_hull_meV_per_atom": 108, "magnetic_order": "none"}, "notes_on_the_results": {"notes": ["The parameters are for atoms at rest. Velocities are for the γ ray of 73 keV. The splitting has the sign of eQVzz, for the ground level's tabulated quadrupole moment Q of +751 mb (Stone, IAEA, INDC(NDS)-0833, 2021). A site's number counts its element's sites in the structure's order.", "By Löwdin's projections in the DFT code, Ir1's d orbitals hold 8.25 electrons, and dxy + dx²−y² − (dxz + dyz)/2 − dz² is +0.05, with z along the axis of Vzz; Ir2's d orbitals hold 8.26 electrons, and dxy + dx²−y² − (dxz + dyz)/2 − dz² is −0.06, with z along the axis of Vzz. These counts move charge from anions to cations, so they compare only between sites with like neighbours, and to about 0.03 electron. A positive imbalance makes Vzz more positive, but uneven p orbitals, which aren't counted, often outweigh it.", "The isomer shift is against Ir metal, from the density at the nucleus by a straight line that is fitted to the measured shifts of 7 sites. So few sites make the known error itself unsure, and five of them are complex ions, which we calculated in salts of our own choice."]}, "run_times": {"this_property": ["r²SCAN single point with electric field gradients (28 atoms, 192 k-points): 2.0 min on 4 vCPUs (Intel Xeon).", "r²SCAN single point with electric field gradients on a coarser k-mesh as a check (28 atoms, 120 k-points): 1.7 min on 4 vCPUs (Intel Xeon).", "r²SCAN single point (28 atoms, 192 k-points): 28 s on 16 vCPUs (Intel Xeon).", "Together these used 22 vCPU-minutes."]}}